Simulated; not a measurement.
{"formula": "RbLuCuSe3", "space_group": "Cmcm", "property": "Bader charges", "method": {"name": "r²SCAN+rVV10, with Bader's analysis of the density", "program": "our DFT code", "known_error": "In our tests on over 100 crystals, our DFT code's and VASP's mean charges of an element differed by 0.01 e in the median, and by about 0.3 e at most, in perchlorates, where our DFT code's match a calculation with all the electrons."}, "notes": ["Sites are numbered by element in the order of the structure's list, and are given only where an element's atoms differ by 0.05 e or more.", "A Bader charge is not an oxidation state: in a salt it's usually smaller, and in an alloy it also counts how the atoms share the space.", "Our own script averages the atoms' charges, and gives any maximum of the density on a bond between two like atoms of a non-metal or metalloid to those atoms.", "Electrons between the atoms, as in an electride, count as an atom's unless the density has a maximum there."], "structure": {"cell": {"a": 3.929, "b": 15.126, "c": 10.499}, "sites": [["Rb", "4c", 0, 0.2565, 0.25], ["Lu", "4a", 0, 0, 0], ["Cu", "4c", 0, 0.5369, 0.25], ["Se", "4c", 0, 0.9406, 0.25], ["Se", "8f", 0, 0.3762, 0.5586]], "relaxed_in": "r²SCAN+rVV10", "starting_structure": "a calculated one from the Open Quantum Materials Database"}, "values": {"mean_charges_e": {"Rb": 0.81, "Lu": 1.88, "Cu": 0.4, "Se": -1.03}, "charges_of_unlike_sites_e": {"Se1": -0.97, "Se2": -1.06}, "mean_basin_volumes_Å3": {"Rb": 26.9, "Lu": 14.0, "Cu": 14.0, "Se": 33.7}}, "ground_state": {"method": "r²SCAN+rVV10", "program": "our DFT code", "energy_above_hull_meV_per_atom": 30, "magnetic_order": "none"}, "run_times": {"this_property": ["Our DFT code, r²SCAN+rVV10 single point with Bader charges (12 atoms, 320 k-points): 25 s on 16 vCPUs (Intel Xeon)."]}}